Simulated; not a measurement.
{"formula": "CaZn2N2", "space_group": "P-3m1", "property": "relaxed structure and ground state", "method": {"name": "vdW-DF-cx", "program": "VASP 6.6.1", "in_general": "The crystal is relaxed with density functional theory in VASP, a plane-wave PAW code, using vdW-DF-cx, a nonlocal van der Waals functional, with spin. DFT starts from a learned potential's guess (PET-MAD or PET-OMat) where that lies near the starting structure, and from the starting structure too where the guess goes far. A few collinear magnetic orders are tried wherever a moment survives, and the relaxation keeps the starting symmetry unless such an order lowers it. All this is at 0 K, for perfectly ordered crystals, without zero-point energy, spin–orbit coupling or a Hubbard U. VASP gives the energies, forces and stresses, and our own optimiser moves the atoms and the cell, with the stress corrected for the finite cutoff."}, "values": {"volume_Å3_per_atom": 12.13, "density_g_per_cm3": 5.44, "formation_energy_eV_per_atom": -0.537, "band_gap_eV": 0.81, "least_direct_gap_eV": 0.81, "magnetic_order": "none"}, "structure": {"cell": {"a": 3.431, "c": 5.949}, "sites": [["Ca", "1a", 0, 0, 0], ["Zn", "2d", "1/3", "2/3", 0.3608], ["N", "2d", "1/3", "2/3", 0.7417]], "relaxed_in": "vdW-DF-cx", "starting_structure": "a calculated one from the Materials Project", "before_relaxation": {"space_group": "P-3m1", "cell": {"a": 3.446, "c": 5.99}, "sites": [["Ca", "1a", 0, 0, 0], ["Zn", "2d", "1/3", "2/3", 0.362], ["N", "2d", "1/3", "2/3", 0.7384]]}}, "notes_on_the_results": {"notes": ["Relaxed CaZn₂N₂: space group P-3m1, 5 atoms in the primitive cell, 12.13 Å³ per atom, 5.44 g/cm³", "Neighbours: Ca has 6 N at 2.51 Å and 6 Zn at 2.92 Å [CaN₆ octahedron, angles 86 to 94°]. Zn has 4 N (3 at 2.07 and 1 at 2.27 Å), 3 Zn at 2.58 Å and 3 Ca at 2.92 Å [ZnN₄ tetrahedron]. N has 4 Zn (3 at 2.07 and 1 at 2.27 Å) and 3 Ca at 2.51 Å. The shortest Ca–Ca distance is 3.43 Å.", "Formation energy: −0.537 eV per atom, from fcc Ca (space group Fm-3m), hcp Zn (space group P6_3/mmc) and N₂ molecules.", "Magnetism: no moments survive from a start with parallel spins.", "Band gap (vdW-DF-cx): 0.81 eV, direct, at Γ."]}, "run_times": {"this_calculation": ["VASP, vdW-DF-cx single point, 3 runs (5 atoms): from 22 s (81 k-points, spin-polarised, light settings) to 31 s (576 k-points) on 16 vCPUs (AMD EPYC), summing to 80 s.", "The learned potential PET-OMat, finite-difference Hessian to precondition DFT's relaxation (5 atoms): 9 s on 4 vCPUs (Intel Xeon).", "VASP, vdW-DF-cx relaxation (5 atoms, 196 k-points, 4 steps): 75 s on 16 vCPUs (AMD EPYC).", "VASP, vdW-DF-cx single point with band energies (5 atoms, 375 k-points, bands at 241 k-points): 51 s on 16 vCPUs (AMD EPYC).", "Together these used 56 vCPU-minutes."]}}